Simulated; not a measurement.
{"formula": "MoMnInC", "space_group": "P-3m1", "property": "optical response and colour of a metal", "method": {"name": "r²SCAN", "program": "dft", "known_error": "In our tests on 21 metals, its reflectance near 633 nm missed the measured one by 4 percentage points in the median, but by 19 to 28 in copper, TiN and AuAl₂, and in an earlier test by 38 in VN."}, "notes": ["The spectrum is that of independent particles, without local fields or spin–orbit coupling. The free electrons' damping isn't calculated, but taken as 0.1 eV. The transitions between bands are smeared by 0.1 eV, and their lifetimes, which would smooth peaks and dips, are left out.", "A reflectance is a flat surface's at normal incidence, and the colour is that of its mirror reflection in daylight. They and ε are means over polarisations. The film is free-standing and has that mean ε, and the sunlight is AM1.5G. The sphere is far smaller than the wavelength, and a value for a range is a mean over photon energy. The dip is the lowest clear local minimum from 390 to 750 nm, and its place is only rough.", "These are the figures of the magnetic order that is given, and can change much with that order. The plasma energy and colour can be far off if the moments are false.", "The lowest plasmon is taken as the first energy at which ε₁ rises through zero with an ε₂ under 2, or under 5 if that zero is sharp. The strongest peak of energy loss can lie far higher. Over 8 eV ε₁ often grazes zero, so the plasmon can be many eV wide, and another zero could have counted. Its energy hasn't been tested against measurement.", "The remaining notes are on the crystal's structure and ground state.", "r²SCAN can give a metal moments that are too large, or that the real one lacks, and can choose the wrong order."], "caution": "The crystal's structure or ground state is in some doubt; see the notes after the results.", "structure": {"cell": {"a": 3.066, "c": 13.487}, "sites": [["Mo", "2d", "1/3", "2/3", 0.0857], ["Mn", "2d", "1/3", "2/3", 0.4287], ["In", "2d", "1/3", "2/3", 0.7399], ["C", "1a", 0, 0, 0], ["C", "1b", 0, 0, 0.5]], "relaxed_in": "r²SCAN", "starting_structure": "a calculated one from the Open Quantum Materials Database"}, "values": {"unscreened_plasma_energy_of_free_electrons_eV": 3.63, "least_unscreened_plasma_energy_over_polarisations_eV": 1.71, "polarisation_of_plasmon_and_onset": "across c", "lowest_plasmon_eV": 15.42, "interband_onset_eV": null, "reflectance_percent": {"450 nm": 44, "550 nm": 51, "633 nm": 53, "650 nm": 53}, "permittivity_at_633_nm": {"ε1": 5.9, "ε2": 23}, "dip_in_reflectance": {"wavelength_nm": 440, "reflectance_percent": 44}, "interband_ε2": {"0.5 eV": 26, "0.75 eV": 19, "1 eV": 24, "1.25 eV": 24, "1.5 eV": 31, "2 eV": 23, "3 eV": 19, "5 eV": 14}, "colour_CIELAB": {"L*": 77, "a*": -1, "b*": 6, "C*": 6}, "sunlight_absorbed_by_an_opaque_piece_percent": 47, "daylight_through_a_10_nm_film_percent": 21, "width_of_hyperbolic_range_eV": 0.0, "absorption_of_a_small_sphere_in_water_um2_per_um3": {"400 to 700 nm": 11, "700 to 1350 nm": 3.7}, "mean_interband_ε2_from_800_to_2500_nm": 24}, "ground_state": {"method": "r²SCAN", "program": "dft", "energy_above_hull_meV_per_atom": 75, "magnetic_order": "ferromagnetic", "kind_of_order_is_decided_in_this_method": false}, "notes_on_the_results": {"notes": ["The free electrons' plasma energy is 3.63 eV (4.3 across c and 1.7 along c). The plasmon is given for light polarised across c, where the crystal conducts best. That polarisation's ε₁ first rises through zero at 0.76 eV, but with an ε₂ of 21 that is too damped to count as a plasmon. The lowest zero that is sharp, or has little loss, is the plasmon at 15.42 eV.", "Up to 8 eV, the mean ε₂ of the transitions between bands has local peaks of 32 at 1.5 eV and 20 at 3.1 eV. For light polarised across c, the ε₂ of the transitions between bands is already over 1 at 0.3 eV, the lowest energy that is looked at, so no onset is given. A clear window, in which it stays under 1 just above the plasmon, is looked for only where the plasmon lies under 5 eV.", "At 633 nm, depending on the polarisation, it reflects 54% across c and 51% along c, a contrast of 3 points.", "The absorption of a small sphere of it in water has no strong, clear peak between 0.5 and 5 eV, but rises to 38 μm² per μm³ by 5 eV. The sphere's plasmon needs ε₁ near −3.5 and a small ε₂.", "From 4.35 eV to 5.08 eV, ε₁ is negative for one polarisation and positive for another, and that is the widest of several such stretches. But to count as hyperbolic it has to be larger in size than ε₂ in both, and no such range is 0.05 eV wide. Within that stretch it comes nearest at 4.87 eV, where ε is −1.6 + 14i across c and 2.0 + 16i along c.", "The remaining notes are on the crystal's structure and ground state.", "The magnetic order is undecided, since the lowest states are too close to rank with confidence."]}, "run_times": {"this_property": ["r²SCAN single point with independent-particle optics (8 atoms, 972 k-points, 105 bands, k·p interpolation between the k-points, spin-polarised): 42 s on 16 vCPUs (AMD EPYC)."]}}